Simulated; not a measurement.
{"material": "P6₃/m Nb₃S₄(11-20) on P6₃/mmc Lu(10-10)", "family": "joints between two conductors", "design": {"substrate": "Lu", "film": "Nb3S4", "fit": 1}, "method": "One abrupt interface between two stoichiometric slabs in vacuum, at 0 K, with the film strained to the substrate. Each crystal was relaxed beforehand in r²SCAN+rVV10 in VASP. The learned potential PET-MAD ranked its faces and endings, and with D3 chose the arrangement, and but for a ferromagnet set the film's thinning and inner displacements and each slab's far face, which DFT holds as they are. r²SCAN+rVV10 in our DFT code (PAW, 480 eV, dipole correction) relaxed up to 6 Å on each side of the interface, and the same atoms of each slab alone, for up to three pairs of endings. The values are those of the pair with the highest work of separation less what its two cuts cost in the potential.", "check_against_measurements": {"summary": "The works were compared with published values for 30 pairs. The 6 pairs of solid elements, whose values rest on estimated surface energies, were 0.27 J/m² off (root mean square), but the 24 of a metal on a carbide, nitride or boride, mostly measured as liquid drops and then raised by 28% (the median by which the solid metals' calculated surface energies exceed their liquids' measured surface tensions), were 1.3 J/m² too high on average, and their differences hardly beat predicting none (1.15 against 1.26 J/m²). The work functions of 41 faces, nearly all of elements, were 0.31 eV off, and 0.11 eV too low on average. Works between other compounds, and the distance, are unchecked. About a fifth of the library was added after this comparison: most of its magnets, ordered alloys and semimetals, every crystal of over 24 atoms, and those with Pr, Nd or a noble gas.", "properties": {"work of separation": {"bar": "missed, with an error in a change of 1.18 J/m², against a bar of 0.45 and 1.44 for predicting no change", "least_change_taken_as_resolved": "1.45 J/m²"}, "contact potential": {"bar": "missed, with an error in a change of 0.41 eV, against a bar of 0.30 and 0.82 for predicting no change", "least_change_taken_as_resolved": "0.45 eV"}}}, "known_limit": "Where our DFT code holds a lanthanide's 4f shell in the core, it uses pslibrary's PAW files with an added f projector. That projector was set by agreement with VASP, so a repeat in VASP isn't wholly independent.", "warnings": ["The 4f electrons of Lu are held in the core, as for a trivalent atom.", "Nothing tests whether the two crystals would react, or whether this interface could be grown. Other faces, endings or oxygen contents can give very different values."], "caution": "Some of these results are doubtful; see the notes after them.", "substrate": {"formula": "Lu", "space_group": "P6_3/mmc", "lattice_lengths_A": [3.5, 3.5, 5.46], "face": "(10-10)", "cells_in_the_ending": 1, "outer_planes_before_relaxing": "Lu, Lu at 1.0 Å", "bare_work_function_eV": 3.67}, "film": {"formula": "Nb3S4", "space_group": "P6_3/m", "lattice_lengths_A": [9.586, 9.586, 3.385], "face": "(11-20)", "cells_in_the_ending": 1, "outer_planes_before_relaxing": "S, Nb at 0.7 Å, NbS at 1.2 Å, NbS₂ at 1.9 Å", "bare_work_function_eV": 4.7}, "fit": "1 cell of Nb₃S₄(11-20) on 3 of Lu(10-10), with [0001] along [1-210], in 57.3 Å² and 66 atoms; the film is strained by +3.4% and −1.3% in the plane and −0.9% along its normal", "values": {"work_of_separation_J_per_m2": 2.6, "shortest_distance_across_A": 2.62, "contact_potential_eV": 1.03}, "standard_errors": {}, "definitions": {"work_of_separation_J_per_m2": "The energy to part the interface into two relaxed slabs, with the film still strained.", "shortest_distance_across_A": "The shortest distance between an atom of the substrate and one of the film.", "contact_potential_eV": "The film's work function less the substrate's, on the bare faces that join."}, "search": ["the learned potential PET-MAD, with D3's dispersion, relaxed 32 placings, and has a work of separation of 2.73 J/m² for this one", "Lu ends, before relaxing and in one cell of its face, in Lu, Lu at 1.0 Å", "Nb₃S₄ ends, before relaxing and in one cell of its face, in S, Nb at 0.7 Å, NbS at 1.2 Å, NbS₂ at 1.9 Å"], "other_endings": [], "bonding": "shortest distance across 2.62 Å (S–Lu, the film's atom first); contacts within 1.17 times their covalent radii and 0.7 Å of both atoms' shortest: S–Lu 19.2 per nm² at 2.62–2.89 Å, Nb–Lu 12.2 per nm² at 3.13–3.41 Å", "structure": {"cell_A": [[3.5, 0.0, 0.0], [0.0, 16.381, 0.0], [0.0, 0.0, 38.4]], "symbols": "Lu Lu Lu Lu Lu Lu Lu Lu Lu Lu Lu Lu Lu Lu Lu Lu Lu Lu Lu Lu Lu Lu Lu Lu S Nb S Nb S Nb S S Nb S Nb S Nb S S Nb S Nb S Nb S S Nb S Nb S Nb S S Nb S Nb S Nb S S Nb S Nb S Nb S", "substrate_atoms": 24, "positions_from_the_learned_potential_A": [[1.75, 4.09, 6.87], [3.5, 1.36, 7.87], [3.5, 4.09, 9.74], [1.75, 1.36, 10.75], [1.74, 4.12, 13.06], [3.49, 1.17, 13.16], [3.49, 4.34, 16.31], [1.74, 1.68, 15.58], [1.75, 9.55, 6.87], [3.5, 6.82, 7.87], [3.5, 9.55, 9.74], [1.75, 6.82, 10.75], [1.75, 9.53, 12.84], [3.49, 6.92, 14.26], [0.0, 9.86, 15.83], [1.74, 7.16, 17.51], [1.75, 15.01, 6.87], [3.5, 12.28, 7.87], [3.5, 15.01, 9.74], [1.75, 12.28, 10.75], [1.75, 14.89, 12.69], [3.5, 12.3, 13.66], [3.49, 15.22, 15.58], [1.75, 12.65, 16.57], [1.75, 4.21, 31.53], [0.0, 5.69, 30.53], [1.74, 11.45, 30.41], [3.5, 2.73, 30.14], [1.75, 7.38, 30.98], [1.75, 9.27, 29.42], [1.74, 1.0, 29.72], [3.49, 4.48, 28.44], [3.49, 11.47, 28.68], [3.49, 14.25, 28.55], [1.74, 2.74, 27.95], [3.49, 9.16, 27.76], [1.74, 15.67, 27.49], [1.74, 11.99, 26.79], [3.49, 1.14, 26.8], [3.49, 13.85, 26.12], [1.74, 3.76, 25.64], [3.49, 10.52, 25.53], [1.74, 15.23, 25.03], [1.74, 1.44, 24.86], [1.74, 8.9, 24.87], [3.49, 12.4, 23.9], [3.49, 3.48, 23.91], [3.49, 6.06, 23.75], [1.74, 10.78, 23.24], [3.49, 1.15, 23.13], [1.74, 7.44, 22.68], [1.74, 3.8, 22.03], [3.49, 9.26, 22.02], [3.49, 5.55, 21.35], [1.74, 11.89, 20.75], [3.5, 2.33, 20.86], [1.74, 6.89, 20.24], [1.74, 9.48, 20.14], [1.74, 0.65, 20.3], [3.49, 4.16, 19.07], [3.49, 11.42, 19.04], [3.5, 13.92, 18.24], [1.74, 2.45, 18.62], [3.49, 9.08, 18.37], [1.75, 15.72, 18.18], [3.49, 0.93, 17.41]], "relaxed_positions_A": [[1.75, 4.09, 6.87], [3.5, 1.36, 7.87], [3.5, 4.09, 9.74], [1.75, 1.36, 10.75], [1.75, 4.08, 13.08], [3.5, 1.06, 13.14], [3.49, 4.25, 16.35], [1.74, 1.64, 15.56], [1.75, 9.55, 6.87], [3.5, 6.82, 7.87], [3.5, 9.55, 9.74], [1.75, 6.82, 10.75], [1.75, 9.52, 12.93], [3.5, 6.92, 14.37], [-0.0, 9.85, 15.95], [1.74, 7.03, 17.67], [1.75, 15.01, 6.87], [3.5, 12.28, 7.87], [3.5, 15.01, 9.74], [1.75, 12.28, 10.75], [1.75, 14.81, 12.75], [3.5, 12.25, 13.73], [3.49, 15.22, 15.68], [1.74, 12.67, 16.72], [1.75, 4.23, 31.61], [0.0, 5.71, 30.61], [1.74, 11.47, 30.49], [3.5, 2.75, 30.22], [1.75, 7.4, 31.06], [1.75, 9.3, 29.5], [1.75, 1.03, 29.8], [3.49, 4.51, 28.52], [3.49, 11.49, 28.76], [3.49, 14.27, 28.64], [1.75, 2.76, 28.03], [3.5, 9.19, 27.84], [1.75, 15.7, 27.57], [1.74, 12.02, 26.88], [3.49, 1.16, 26.89], [3.5, 13.87, 26.2], [1.75, 3.79, 25.72], [3.49, 10.55, 25.61], [1.74, 15.26, 25.11], [1.74, 1.46, 24.94], [1.74, 8.93, 24.95], [3.49, 12.42, 23.98], [3.5, 3.5, 23.99], [3.49, 6.09, 23.83], [1.74, 10.8, 23.32], [3.49, 1.17, 23.21], [1.74, 7.47, 22.78], [1.74, 3.81, 22.11], [3.49, 9.29, 22.11], [3.49, 5.57, 21.45], [1.74, 11.91, 20.8], [3.49, 2.36, 20.94], [1.74, 6.89, 20.34], [1.74, 9.51, 20.19], [1.74, 0.68, 20.35], [3.49, 4.2, 19.09], [3.49, 11.41, 19.11], [3.49, 13.98, 18.29], [1.74, 2.49, 18.69], [3.49, 9.04, 18.45], [1.74, 15.78, 18.21], [3.49, 1.03, 17.41]], "largest_force_eV_per_A": 0.044}, "notes_on_the_results": {"warnings": ["The interface has rearranged, moving an atom of Lu in Lu by 1.2 Å. The work includes that, and another search could end elsewhere."]}, "run_times": ["structure search with the learned potential PET-MAD and D3 (66 atoms): 129 s on 16 vCPUs (AMD EPYC).", "r²SCAN+rVV10 relaxation of a slab in our DFT code, 2 runs (24 to 66 atoms): 76 to 411 s each on 16 vCPUs (AMD EPYC).", "r²SCAN+rVV10 single point of a slab in our DFT code, 2 runs (24 to 66 atoms): 30 to 486 s each on 16 vCPUs (AMD EPYC, Intel Xeon).", "r²SCAN+rVV10 relaxation of a slab in our DFT code (42 atoms): 85 s on 16 vCPUs (AMD EPYC).", "r²SCAN+rVV10 single point of a slab in our DFT code (42 atoms): 21 s on 16 vCPUs (AMD EPYC)."]}